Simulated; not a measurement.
{"formula": "Ag3In", "space_group": "Pmm2", "property": "Bader charges", "method": {"name": "r²SCAN, with Bader's analysis of the density", "program": "our DFT code", "known_error": "In our tests on over 100 crystals, our DFT code's and VASP's mean charges of an element differed by 0.01 e in the median, and by about 0.3 e at most, in perchlorates, where our DFT code's match a calculation with all the electrons."}, "notes": ["Sites are numbered by element in the order of the structure's list, and are given only where an element's atoms differ by 0.05 e or more.", "A Bader charge is not an oxidation state: in a salt it's usually smaller, and in an alloy it also counts how the atoms share the space.", "Our own script averages the atoms' charges, and gives any maximum of the density on a bond between two like atoms of a non-metal or metalloid to those atoms.", "Electrons between the atoms, as in an electride, count as an atom's unless the density has a maximum there."], "caution": "The crystal's structure or ground state is in some doubt; see the notes after the results.", "structure": {"cell": {"a": 3.125, "b": 4.763, "c": 4.959}, "sites": [["Ag", "1a", 0, 0, 0], ["Ag", "1b", 0, 0.5, 0.3584], ["Ag", "1c", 0.5, 0, 0.4952], ["In", "1d", 0.5, 0.5, 0.8595]], "relaxed_in": "r²SCAN", "starting_structure": "a calculated one from the Alexandria database"}, "values": {"mean_charges_e": {"Ag": -0.12, "In": 0.37}, "charges_of_unlike_sites_e": {"Ag1": -0.16, "Ag2": -0.15, "Ag3": -0.06}, "mean_basin_volumes_Å3": {"Ag": 18.4, "In": 18.6}}, "ground_state": {"method": "r²SCAN", "program": "our DFT code", "energy_above_hull_meV_per_atom": 23, "magnetic_order": "none"}, "notes_on_the_results": {"notes": ["The remaining notes are on the crystal's structure and ground state.", "The crystal lies 23 meV per atom above another structure of this formula, one built by analogy with a form of Au₃In, in space group Pmmn.", "Another structure of this formula, a measured one (COD 1510013) in space group Pm-3m, lies 10 meV per atom below the crystal."]}, "run_times": {"this_property": ["Our DFT code, r²SCAN single point with Bader charges (4 atoms, 2,904 k-points): 59 s on 4 vCPUs (Intel Xeon)."]}}